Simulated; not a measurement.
{"formula": "Zr2NbPd9", "space_group": "P4/mmm", "property": "magnetic ground state among collinear orders", "method": {"name": "r²SCAN", "program": "dft", "known_error": "On metals with no moment on V to Ni or in an f shell in our tests, it told rightly whether a magnet has a net moment or is an antiferromagnet in 4 of 7, gave moments to 7 of 18 that have no magnetic order, and made weak magnets' moments several times too large. Its competing phases and elements may have used any of our builds. Put on one zero, their energies agreed within 0.13 meV per atom in nine of ten, but about one magnetic run in fifty ended in another state."}, "notes": ["The moments are spins alone, and a site's is that within a sphere whose radius is about 0.4 of its atom's shortest bond.", "A label such as Pd4 counts that element's sites, in the structure's order.", "The polarisation is averaged over about 0.1 eV.", "r²SCAN can give a metal moments that are too large, or that the real one lacks, and can choose the wrong order."], "caution": "Some of these results are doubtful; see the notes after them.", "values": {"magnetic_order": "ferromagnetic", "kind_of_order_is_decided_in_this_method": false, "net_moment_μB_per_formula_unit": 1.19, "magnetisation_T": 0.073, "site_moments_μB": {"Nb": 0.75, "Pd4": 0.04}, "spin_polarisation_at_fermi_level_percent": 76, "list_of_orders": [{"order": "spins opposed in all of the Nb–Nb pairs at 3.98 Å and all at 11.95 Å", "energy_meV_per_magnetic_atom": -2.6}, {"order": "spins opposed in none of the Nb–Nb pairs at 3.98 Å and all at 11.95 Å", "energy_meV_per_magnetic_atom": -0.4}, {"order": "spins opposed in all of the Nb–Nb pairs at 3.98 Å and none at 11.95 Å", "energy_meV_per_magnetic_atom": -0.4}, {"order": "parallel spins", "energy_meV_per_magnetic_atom": 0}]}, "structure": {"cell": {"a": 3.982, "c": 11.954}, "sites": [["Zr", "2g", 0, 0, 0.3318], ["Nb", "1a", 0, 0, 0], ["Pd", "1c", 0.5, 0.5, 0], ["Pd", "2e", 0, 0.5, 0.5], ["Pd", "2h", 0.5, 0.5, 0.3322], ["Pd", "4i", 0, 0.5, 0.1647]], "relaxed_in": "r²SCAN", "starting_structure": "a calculated one from the Alexandria database"}, "ground_state": {"method": "r²SCAN", "program": "dft", "energy_above_hull_meV_per_atom": 74}, "notes_on_the_results": {"notes": ["By their coarse meshes of k-points, the list's energies can be several meV off.", "The magnetic order is undecided, since the lowest states are too close to rank with confidence. One of them has opposed spins and no net moment, and the values are for another.", "This is the lowest state found from eight collinear starts. The list's distances and energies, per Nb, are from rougher runs with fewer k-points, on the structure relaxed from parallel spins. With the two compared states relaxed and with the full k-points, the best other state lies 0.6 meV per Nb higher. The list leaves out further states, from +24 up."]}}